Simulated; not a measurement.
{"material": "ScSi on InGaAs₂(110)", "family": "semiconductors under one contact", "design": {"semiconductor": "InGaAs2", "face": "(110)", "contact": "ScSi"}, "name": "ScSi on InGaAs₂(110)", "semiconductor": "InGaAs2", "semiconductor_face": "(110)", "contact": "ScSi", "contact_structure": "CrB type", "contact_space_group": "Cmcm", "spin": "none, so any magnetic order is left out", "terminating_element": null, "segregated_element": null, "method": "Periodic cells of alternating semiconductor and contact, each with two interfaces and its own orientation of the contact, which takes the strain. The learned potential PET-MAD chose each cell's endings and arrangement. Our DFT code then relaxed all but the semiconductor's middle in r²SCAN (PAW, 480 eV). A barrier joins r²SCAN's Fermi level to the bulk's HSE06 band edges through the electrostatic potential in that middle, with spin–orbit coupling in the valence edge. It and the interface energy are means of the cell's two interfaces. The interface energy is against the bulk semiconductor and the strained contact, whose strain energy is the learned potential's, at the chemical potentials given, which are in the middle of any range that is left free, and against the pure element for any added atoms. That with no reservoir has each cell at the potentials that favour it least, of those that the two crystals allow with the difference between the two mixed elements held as given. A relaxation has settled once its forces are under 0.12 eV/Å and the next step promises under 0.03 eV, or once they are under 0.35 eV/Å and two steps have gained under 0.03 eV.", "check_against_measurements": {"summary": "The calculated electron barriers were compared with 84 published values, for cleanly laid metals and a few silicides on 16 semiconductors, and their difference between two semiconductors under one contact was 0.42 eV off (root mean square), or 0.38 eV without two partly finished cases. Diamond, SiC, GaN and ZnO were then set aside, as their barriers had been 0.6 to 1.2 eV off in separate checks of changing the contact, and on the other eleven it was 0.30 eV off, against 0.58 eV for predicting none, with barriers that were 0.16 eV too low on average, and nearly 0.4 eV on ZnS, ZnTe and CdTe. The difference between two contacts on one III–V crystal was worse than predicting none, and so was that between two nitrides or other such compounds on Si or Ge. On Ge, counting a later comparison, six of the seven contacts that were calculated under 0.35 eV measure 0.49 to 0.60. The ordered alloys, InAs, GaSb, AlSb, AlP, BP, BAs, BeTe, CdSe, the polar faces of CdS, compound contacts on any of these but Si and Ge, hole barriers, interface energies and the effect of changing the face are unchecked.", "properties": {"electron barrier": {"bar": "missed, with an error in a change of 0.42 eV, against a bar of 0.40 and 1.50 for predicting no change, once two partly finished cases are counted", "least_change_taken_as_resolved": "0.45 eV"}}, "failed": {"a barrier's change between two contacts on one III–V crystal": "an error in a change of 0.22 eV, against a bar of 0.40 and 0.17 for predicting no change", "a barrier's change between two nitrides or other such compounds on Si or Ge": "an error in a change of 0.36 eV, against a bar of 0.40 and 0.26 for predicting no change"}}, "notes": ["arsenic's chemical potential is against its layers as r²SCAN relaxed them, which lie much further apart than in grey arsenic", "every interface is clean and at 0 K; the search lets the outer 3 to 4 Å of each crystal mix, which for a reactive metal can take up most or all of the contact, as that may be only 11 Å thick", "the search is short and can miss the lowest arrangement, and the barriers have no image lowering or band bending", "the k-mesh is shifted to leave out the zone's centre, so states at a band's very edge aren't sampled; a negative barrier means that the Fermi level lies in the band, and its size is rough", "VASP supplied the band edges' small steps from the k-mesh to the true extrema, and the spin–orbit shift", "the two mixed elements' chemical potentials differ as the energies of formation of InAs and GaAs do, or as nearly as the contact allows", "InGaAs₂ is an ordered crystal, which stands for the alloy with equal parts"], "caution": "Some of these results are doubtful; see the notes after them.", "electron_barrier_eV": -0.16, "hole_barrier_eV": 0.68, "hse06_band_gap_eV": 0.52, "interface_energy_J_per_m2": 0.13, "interface_energy_with_no_reservoir_J_per_m2": 1.18, "values_are": "means over the cells", "cells_without_a_result": 0, "barrier_standard_error_eV": 0.1, "barrier_standard_error_is": "from the 0.14 eV by which such a contact's cells usually scatter", "chemical_potentials_against_the_elements_eV": {"In": -0.36, "Ga": -0.49, "As": -0.36, "Sc": -0.89, "Si": -0.89}, "cells": [{"contact_face": "(110)", "contact_strains_percent": [-1.2, -4.4], "area_angstrom2": 73.8, "formula": "As40Ga18In18Sc35Si24", "electron_barrier_eV": -0.07, "hole_barrier_eV": 0.59, "interface_energy_J_per_m2": -0.03, "rough_electron_barriers_at_the_semiconductors_upper_and_lower_faces_from_the_field_in_its_middle_eV": [0.01, -0.14], "k_mesh": [4, 4, 1], "largest_force_eV_per_angstrom": 0.057, "relaxation_settled": true, "thickest_mixed_layer_angstrom": 3.2, "contact_atoms": 59, "contact_atoms_over_3.6_angstrom_from_the_semiconductors": 37, "structure_from_the_learned_potential": {"lattice_angstrom": [[4.154, 5.92, 0.0], [-8.308, 5.92, 0.0], [-2.227, -1.287, 40.063]], "species": ["Si", "Si", "Si", "Si", "Si", "Si", "Si", "Si", "Sc", "Sc", "Sc", "Sc", "Ga", "Sc", "Sc", "Sc", "As", "As", "As", "Ga", "As", "As", "Sc", "Sc", "Sc", "In", "As", "In", "In", "Ga", "Ga", "As", "As", "Ga", "As", "As", "In", "As", "In", "As", "In", "Ga", "As", "Ga", "As", "Ga", "As", "As", "In", "As", "In", "As", "In", "Ga", "As", "Ga", "As", "Ga", "As", "As", "In", "As", "In", "As", "In", "Ga", "As", "Ga", "As", "Ga", "As", "As", "As", "As", "In", "In", "In", "Ga", "Ga", "As", "As", "As", "Ga", "As", "In", "As", "In", "Ga", "Sc", "In", "As", "Sc", "As", "Sc", "As", "As", "As", "Sc", "Sc", "Sc", "Sc", "Sc", "Sc", "Si", "Si", "Si", "Si", "Si", "Si", "Si", "Si", "Sc", "Sc", "Sc", "Sc", "Sc", "Sc", "Sc", "Sc", "Si", "Si", "Si", "Si", "Si", "Si", "Si", "Si", "Sc", "Sc", "Sc", "Sc", "Sc", "Sc", "Sc", "Sc"], "cartesian_positions_angstrom": [[-1.815, 4.685, -15.634], [0.22, 7.65, -15.592], [-6.039, 7.636, -15.354], [-3.981, 10.573, -15.334], [0.406, 5.36, -15.065], [-1.691, 2.33, -15.121], [-3.79, 8.234, -14.836], [-5.877, 5.292, -14.855], [2.2, 3.889, -13.644], [-1.746, 6.705, -13.814], [-3.769, 3.91, -13.879], [0.241, 0.977, -13.668], [-0.711, 3.684, -13.25], [1.347, 7.01, -13.035], [-2.871, 9.773, -12.782], [-4.971, 6.796, -12.711], [-0.719, 8.384, -11.874], [-2.923, 5.383, -11.743], [-4.844, 8.922, -11.134], [0.017, 5.395, -11.397], [-1.124, 1.978, -11.271], [-6.982, 5.902, -11.186], [2.774, 5.479, -10.332], [-2.47, 7.411, -10.162], [1.224, 2.261, -9.94], [-4.671, 4.572, -9.684], [0.285, 4.629, -9.097], [-2.142, 3.297, -9.168], [-3.292, 9.914, -8.872], [4.212, 5.96, -7.192], [-4.222, 5.959, -7.248], [-2.118, 7.342, -7.443], [-6.243, 7.429, -7.434], [-0.004, 6.048, -7.12], [2.13, 7.298, -7.303], [-4.154, 4.557, -5.193], [-2.077, 8.88, -5.193], [-4.154, 10.478, -5.193], [-6.231, 8.88, -5.193], [0.0, 4.557, -5.193], [-2.077, 2.96, -5.193], [-4.154, 5.92, -3.116], [-2.077, 7.283, -3.116], [-8.308, 5.92, -3.116], [-6.231, 7.283, -3.116], [0.0, 5.92, -3.116], [2.077, 7.283, -3.116], [-4.154, 4.557, -1.038], [-2.077, 8.88, -1.038], [-4.154, 10.478, -1.038], [-6.231, 8.88, -1.038], [0.0, 4.557, -1.038], [-2.077, 2.96, -1.038], [-4.154, 5.92, 1.038], [-2.077, 7.283, 1.038], [-8.308, 5.92, 1.038], [-6.231, 7.283, 1.038], [0.0, 5.92, 1.038], [2.077, 7.283, 1.038], [-4.154, 4.557, 3.116], [-2.077, 8.88, 3.116], [-4.154, 10.478, 3.116], [-6.231, 8.88, 3.116], [0.0, 4.557, 3.116], [-2.077, 2.96, 3.116], [-4.154, 5.92, 5.193], [-2.077, 7.283, 5.193], [-8.308, 5.92, 5.193], [-6.231, 7.283, 5.193], [0.0, 5.92, 5.193], [2.077, 7.283, 5.193], [-4.116, 4.473, 7.138], [-4.181, 10.436, 7.286], [-0.001, 4.648, 7.371], [-1.998, 2.97, 7.229], [-2.079, 8.882, 7.281], [-6.286, 8.877, 7.291], [-4.187, 5.788, 9.145], [-4.195, 11.782, 9.342], [-6.241, 7.13, 9.266], [2.099, 7.3, 9.284], [-2.189, 7.292, 9.448], [0.057, 5.886, 9.591], [-3.959, 4.659, 11.244], [-1.82, 3.052, 11.272], [-2.976, 8.542, 11.44], [-5.741, 8.333, 11.501], [-4.572, 11.037, 11.698], [-1.715, 6.042, 12.009], [0.807, 4.593, 12.083], [-1.165, 1.181, 13.033], [-5.6, 4.376, 13.306], [-6.147, 7.102, 13.908], [-3.576, 7.461, 13.98], [-4.089, 10.079, 14.0], [-0.782, 7.689, 14.057], [-2.871, 4.808, 14.197], [-0.686, 3.225, 14.643], [1.341, 6.129, 14.768], [-7.869, 6.156, 15.686], [-5.798, 9.054, 15.797], [-3.87, 3.234, 15.995], [-1.689, 6.189, 16.122], [-1.787, 1.779, 16.875], [0.333, 4.67, 16.884], [-3.816, 7.652, 16.982], [-5.922, 4.712, 17.008], [2.553, 5.372, 17.45], [0.453, 2.366, 17.463], [-3.778, 5.396, 17.728], [-1.692, 8.385, 17.741], [-1.714, 3.935, 18.651], [-5.918, 6.912, 18.734], [0.361, 6.892, 18.646], [-3.839, 9.886, 18.735], [-0.761, 1.043, 19.615], [-4.94, 4.02, 19.77], [1.325, 4.0, 19.606], [-2.856, 6.969, 19.75], [-7.129, 5.554, 20.832], [-2.902, 2.562, 20.742], [-5.049, 8.514, 20.824], [-0.826, 5.525, 20.75], [-4.909, 6.206, 21.413], [-0.678, 3.21, 21.31], [-2.835, 9.163, 21.412], [1.396, 6.167, 21.314], [-2.871, 4.766, 22.399], [-7.057, 7.713, 22.552], [-0.795, 7.728, 22.403], [-4.987, 10.673, 22.556], [-1.852, 1.845, 23.396], [-6.086, 4.809, 23.501], [0.213, 4.775, 23.407], [-4.023, 7.778, 23.492]]}, "structure_relaxed_in_r2scan": {"lattice_angstrom": [[4.154, 5.92, 0.0], [-8.308, 5.92, 0.0], [-2.251, -1.345, 40.096]], "species": ["Si", "Si", "Si", "Si", "Si", "Si", "Si", "Si", "Sc", "Sc", "Sc", "Sc", "Ga", "Sc", "Sc", "Sc", "As", "As", "As", "Ga", "As", "As", "Sc", "Sc", "Sc", "In", "As", "In", "In", "Ga", "Ga", "As", "As", "Ga", "As", "As", "In", "As", "In", "As", "In", "Ga", "As", "Ga", "As", "Ga", "As", "As", "In", "As", "In", "As", "In", "Ga", "As", "Ga", "As", "Ga", "As", "As", "In", "As", "In", "As", "In", "Ga", "As", "Ga", "As", "Ga", "As", "As", "As", "As", "In", "In", "In", "Ga", "Ga", "As", "As", "As", "Ga", "As", "In", "As", "In", "Ga", "Sc", "In", "As", "Sc", "As", "Sc", "As", "As", "As", "Sc", "Sc", "Sc", "Sc", "Sc", "Sc", "Si", "Si", "Si", "Si", "Si", "Si", "Si", "Si", "Sc", "Sc", "Sc", "Sc", "Sc", "Sc", "Sc", "Sc", "Si", "Si", "Si", "Si", "Si", "Si", "Si", "Si", "Sc", "Sc", "Sc", "Sc", "Sc", "Sc", "Sc", "Sc"], "cartesian_positions_angstrom": [[-1.801, 4.754, -15.648], [0.248, 7.683, -15.594], [-6.02, 7.666, -15.37], [-3.947, 10.588, -15.364], [0.425, 5.374, -15.042], [-1.649, 2.381, -15.073], [-3.769, 8.252, -14.815], [-5.854, 5.326, -14.84], [2.242, 3.915, -13.602], [-1.702, 6.762, -13.823], [-3.726, 3.95, -13.917], [0.278, 0.955, -13.645], [-0.624, 3.636, -13.155], [1.369, 7.023, -13.013], [-2.846, 9.789, -12.776], [-4.891, 6.788, -12.678], [-0.664, 8.517, -11.949], [-2.807, 5.376, -11.793], [-4.713, 8.844, -11.032], [0.046, 5.452, -11.364], [-1.122, 1.95, -11.225], [-6.911, 5.91, -11.176], [2.871, 5.445, -10.405], [-2.23, 7.36, -10.194], [1.27, 2.274, -9.949], [-4.625, 4.658, -9.729], [0.27, 4.594, -9.089], [-2.192, 3.26, -9.157], [-3.185, 9.888, -8.853], [4.168, 5.902, -7.236], [-4.305, 5.974, -7.256], [-2.164, 7.305, -7.403], [-6.319, 7.425, -7.403], [-0.019, 6.046, -7.135], [2.11, 7.279, -7.281], [-4.154, 4.557, -5.193], [-2.077, 8.88, -5.193], [-4.154, 10.478, -5.193], [-6.231, 8.88, -5.193], [0.0, 4.557, -5.193], [-2.077, 2.96, -5.193], [-4.154, 5.92, -3.116], [-2.077, 7.283, -3.116], [-8.308, 5.92, -3.116], [-6.231, 7.283, -3.116], [0.0, 5.92, -3.116], [2.077, 7.283, -3.116], [-4.154, 4.557, -1.038], [-2.077, 8.88, -1.038], [-4.154, 10.478, -1.038], [-6.231, 8.88, -1.038], [0.0, 4.557, -1.038], [-2.077, 2.96, -1.038], [-4.154, 5.92, 1.038], [-2.077, 7.283, 1.038], [-8.308, 5.92, 1.038], [-6.231, 7.283, 1.038], [0.0, 5.92, 1.038], [2.077, 7.283, 1.038], [-4.154, 4.557, 3.116], [-2.077, 8.88, 3.116], [-4.154, 10.478, 3.116], [-6.231, 8.88, 3.116], [0.0, 4.557, 3.116], [-2.077, 2.96, 3.116], [-4.154, 5.92, 5.193], [-2.077, 7.283, 5.193], [-8.308, 5.92, 5.193], [-6.231, 7.283, 5.193], [0.0, 5.92, 5.193], [2.077, 7.283, 5.193], [-4.117, 4.468, 7.121], [-4.171, 10.462, 7.282], [0.018, 4.676, 7.364], [-1.977, 2.99, 7.228], [-2.082, 8.889, 7.277], [-6.274, 8.899, 7.283], [-4.18, 5.795, 9.133], [-4.193, 11.807, 9.361], [-6.236, 7.144, 9.24], [2.121, 7.361, 9.308], [-2.181, 7.291, 9.406], [0.112, 5.916, 9.61], [-3.989, 4.659, 11.224], [-1.773, 3.104, 11.325], [-2.988, 8.53, 11.391], [-5.758, 8.343, 11.49], [-4.594, 11.021, 11.698], [-1.671, 6.061, 12.009], [0.804, 4.61, 12.072], [-1.194, 1.119, 13.066], [-5.596, 4.353, 13.298], [-6.21, 7.13, 13.908], [-3.616, 7.427, 13.901], [-4.064, 10.049, 14.005], [-0.833, 7.704, 14.068], [-2.889, 4.783, 14.155], [-0.681, 3.193, 14.59], [1.298, 6.143, 14.791], [-7.904, 6.135, 15.694], [-5.811, 9.049, 15.796], [-3.865, 3.222, 15.991], [-1.718, 6.168, 16.084], [-1.8, 1.774, 16.875], [0.321, 4.649, 16.877], [-3.824, 7.64, 16.94], [-5.926, 4.698, 16.952], [2.54, 5.361, 17.473], [0.447, 2.349, 17.481], [-3.79, 5.384, 17.729], [-1.698, 8.372, 17.734], [-1.729, 3.929, 18.664], [-5.916, 6.884, 18.738], [0.354, 6.888, 18.646], [-3.826, 9.868, 18.734], [-0.78, 1.036, 19.631], [-4.938, 3.997, 19.778], [1.311, 3.994, 19.615], [-2.858, 6.956, 19.759], [-7.135, 5.538, 20.82], [-2.907, 2.549, 20.761], [-5.054, 8.5, 20.807], [-0.826, 5.52, 20.755], [-4.91, 6.191, 21.436], [-0.672, 3.202, 21.351], [-2.831, 9.137, 21.438], [1.402, 6.143, 21.365], [-2.859, 4.746, 22.412], [-7.047, 7.688, 22.562], [-0.778, 7.705, 22.444], [-4.972, 10.642, 22.574], [-1.85, 1.831, 23.423], [-6.097, 4.792, 23.517], [0.212, 4.773, 23.47], [-4.019, 7.756, 23.525]]}}, {"contact_face": "(021)", "contact_strains_percent": [4.1, -3.8], "area_angstrom2": 98.4, "formula": "As48Ga23In22Sc43Si32", "electron_barrier_eV": -0.26, "hole_barrier_eV": 0.78, "interface_energy_J_per_m2": 0.29, "rough_electron_barriers_at_the_semiconductors_upper_and_lower_faces_from_the_field_in_its_middle_eV": [-0.35, -0.17], "depth_of_the_deepest_atom_whose_bonding_differs_from_the_bulks_angstrom": 4.1, "k_mesh": [4, 2, 1], "largest_force_eV_per_angstrom": 0.065, "relaxation_settled": true, "thickest_mixed_layer_angstrom": 1.7, "contact_atoms": 75, "contact_atoms_over_3.6_angstrom_from_the_semiconductors": 50, "structure_from_the_learned_potential": {"lattice_angstrom": [[8.308, 0.0, 0.0], [0.0, 11.84, 0.0], [0.123, 5.684, 38.028]], "species": ["Sc", "Sc", "Sc", "Sc", "Sc", "Sc", "Sc", "Sc", "Si", "Si", "Si", "Si", "Si", "Si", "Si", "Si", "Sc", "Sc", "Sc", "Sc", "Sc", "Sc", "Sc", "Sc", "As", "As", "As", "Ga", "As", "As", "Ga", "Ga", "Sc", "As", "In", "As", "In", "In", "As", "As", "In", "Ga", "Ga", "Ga", "As", "Ga", "As", "As", "As", "As", "In", "As", "In", "As", "In", "As", "In", "Ga", "As", "Ga", "As", "Ga", "As", "Ga", "As", "As", "In", "As", "In", "As", "In", "As", "In", "Ga", "As", "Ga", "As", "Ga", "As", "Ga", "As", "As", "In", "As", "In", "As", "In", "As", "In", "Ga", "As", "Ga", "As", "Ga", "As", "Ga", "As", "As", "As", "As", "In", "In", "As", "As", "In", "Ga", "In", "Ga", "Sc", "In", "Ga", "As", "As", "In", "As", "Sc", "As", "As", "As", "Ga", "Sc", "Sc", "Sc", "Sc", "Sc", "Sc", "Sc", "Sc", "Si", "Si", "Si", "Si", "Si", "Si", "Si", "Si", "Sc", "Sc", "Sc", "Sc", "Sc", "Sc", "Sc", "Sc", "Si", "Si", "Si", "Si", "Si", "Si", "Si", "Si", "Sc", "Sc", "Sc", "Sc", "Sc", "Sc", "Sc", "Sc", "Si", "Si", "Si", "Si", "Si", "Si", "Si", "Si"], "cartesian_positions_angstrom": [[6.304, 4.377, -16.629], [2.031, 4.376, -16.629], [4.168, 10.331, -16.596], [0.014, 10.322, -16.583], [4.166, 7.145, -16.516], [6.252, 1.151, -16.532], [2.081, 1.15, -16.534], [0.012, 7.086, -16.451], [4.165, 2.614, -15.418], [6.252, 8.615, -15.374], [2.082, 8.617, -15.373], [0.012, 2.642, -15.367], [4.168, 4.958, -14.994], [2.089, 10.894, -14.711], [6.25, 10.893, -14.711], [8.321, 4.922, -14.622], [2.165, 6.392, -13.797], [6.167, 6.392, -13.798], [4.171, 0.556, -13.688], [0.015, 0.556, -13.674], [6.195, 3.178, -13.62], [2.137, 3.179, -13.617], [4.168, 9.197, -13.496], [0.013, 9.167, -13.443], [4.166, 4.766, -12.6], [6.287, 8.148, -11.771], [2.064, 8.169, -11.778], [0.037, 6.05, -11.798], [6.251, 1.225, -11.734], [2.08, 1.224, -11.734], [4.16, 11.264, -11.344], [0.002, 11.26, -11.341], [4.168, 6.76, -10.897], [8.317, 4.639, -9.581], [6.253, 2.932, -9.627], [4.161, 4.554, -9.376], [2.067, 2.933, -9.628], [6.276, 8.927, -9.195], [4.157, 10.465, -9.088], [0.003, 10.513, -9.071], [2.038, 8.927, -9.201], [0.004, 5.813, -7.34], [4.156, 5.798, -7.266], [4.157, 11.976, -7.161], [6.243, 1.476, -7.365], [8.312, 11.988, -7.132], [2.073, 1.477, -7.366], [6.232, 7.183, -7.27], [2.085, 7.186, -7.273], [0.0, 10.478, -5.193], [6.231, 8.88, -5.193], [0.0, 4.557, -5.193], [6.231, 2.96, -5.193], [4.154, 10.478, -5.193], [2.077, 8.88, -5.193], [4.154, 4.557, -5.193], [2.077, 2.96, -5.193], [0.0, 0.0, -3.116], [6.231, 7.283, -3.116], [0.0, 5.92, -3.116], [6.231, 1.363, -3.116], [4.154, 0.0, -3.116], [2.077, 7.283, -3.116], [4.154, 5.92, -3.116], [2.077, 1.363, -3.116], [0.0, 10.478, -1.038], [6.231, 8.88, -1.038], [0.0, 4.557, -1.038], [6.231, 2.96, -1.038], [4.154, 10.478, -1.038], [2.077, 8.88, -1.038], [4.154, 4.557, -1.038], [2.077, 2.96, -1.038], [0.0, 0.0, 1.038], [6.231, 7.283, 1.038], [0.0, 5.92, 1.038], [6.231, 1.363, 1.038], [4.154, 0.0, 1.038], [2.077, 7.283, 1.038], [4.154, 5.92, 1.038], [2.077, 1.363, 1.038], [0.0, 10.478, 3.116], [6.231, 8.88, 3.116], [0.0, 4.557, 3.116], [6.231, 2.96, 3.116], [4.154, 10.478, 3.116], [2.077, 8.88, 3.116], [4.154, 4.557, 3.116], [2.077, 2.96, 3.116], [0.0, 0.0, 5.193], [6.231, 7.283, 5.193], [0.0, 5.92, 5.193], [6.231, 1.363, 5.193], [4.154, 0.0, 5.193], [2.077, 7.283, 5.193], [4.154, 5.92, 5.193], [2.077, 1.363, 5.193], [4.332, 11.013, 7.437], [0.076, 4.578, 7.358], [4.335, 4.413, 7.382], [2.192, 2.916, 7.352], [6.32, 2.667, 7.486], [8.036, 10.391, 7.132], [2.797, 7.716, 7.506], [5.829, 8.669, 7.413], [6.627, 11.883, 8.388], [1.985, 10.092, 8.33], [1.068, 6.62, 8.714], [8.383, 4.181, 10.046], [5.086, 8.264, 10.076], [8.37, 12.942, 11.048], [2.045, 2.286, 10.155], [8.003, 7.899, 10.299], [4.516, 4.753, 10.06], [6.203, 2.468, 10.511], [4.184, 0.485, 9.882], [2.311, 10.555, 10.894], [6.247, 10.775, 10.741], [2.159, 5.842, 10.825], [6.507, 6.203, 11.229], [8.421, 9.894, 12.338], [2.253, 3.832, 12.576], [6.34, 3.986, 12.71], [4.305, 9.905, 12.541], [2.242, 0.723, 12.744], [4.107, 6.682, 12.594], [6.277, 0.77, 12.773], [0.351, 6.633, 12.73], [4.246, 2.2, 13.782], [6.363, 8.062, 13.643], [2.235, 8.168, 13.778], [8.447, 2.176, 13.728], [4.255, 4.534, 14.361], [6.386, 10.382, 14.367], [8.477, 4.48, 14.374], [2.196, 10.432, 14.404], [6.37, 5.981, 15.486], [4.296, 11.897, 15.512], [8.434, 11.899, 15.516], [2.214, 5.992, 15.521], [8.427, 8.672, 15.551], [6.365, 2.766, 15.61], [4.312, 8.67, 15.585], [2.198, 2.753, 15.628], [8.447, 4.23, 16.772], [4.28, 4.237, 16.76], [2.209, 10.152, 16.766], [6.373, 10.152, 16.752], [8.443, 6.556, 17.3], [4.294, 6.555, 17.309], [2.208, 12.469, 17.331], [6.371, 12.475, 17.322], [8.444, 2.104, 18.479], [4.29, 2.108, 18.474], [2.212, 8.02, 18.462], [6.37, 8.02, 18.451], [8.44, 10.728, 18.567], [4.292, 10.74, 18.566], [2.214, 4.811, 18.558], [6.362, 4.808, 18.548], [8.441, 6.267, 19.697], [4.292, 6.282, 19.701], [2.206, 12.208, 19.724], [6.374, 12.209, 19.72], [8.444, 8.582, 20.244], [4.292, 8.607, 20.238], [2.206, 2.688, 20.273], [6.376, 2.689, 20.271]]}, "structure_relaxed_in_r2scan": {"lattice_angstrom": [[8.308, 0.0, 0.0], [0.0, 11.84, 0.0], [0.121, 5.751, 38.092]], "species": ["Sc", "Sc", "Sc", "Sc", "Sc", "Sc", "Sc", "Sc", "Si", "Si", "Si", "Si", "Si", "Si", "Si", "Si", "Sc", "Sc", "Sc", "Sc", "Sc", "Sc", "Sc", "Sc", "As", "As", "As", "Ga", "As", "As", "Ga", "Ga", "Sc", "As", "In", "As", "In", "In", "As", "As", "In", "Ga", "Ga", "Ga", "As", "Ga", "As", "As", "As", "As", "In", "As", "In", "As", "In", "As", "In", "Ga", "As", "Ga", "As", "Ga", "As", "Ga", "As", "As", "In", "As", "In", "As", "In", "As", "In", "Ga", "As", "Ga", "As", "Ga", "As", "Ga", "As", "As", "In", "As", "In", "As", "In", "As", "In", "Ga", "As", "Ga", "As", "Ga", "As", "Ga", "As", "As", "As", "As", "In", "In", "As", "As", "In", "Ga", "In", "Ga", "Sc", "In", "Ga", "As", "As", "In", "As", "Sc", "As", "As", "As", "Ga", "Sc", "Sc", "Sc", "Sc", "Sc", "Sc", "Sc", "Sc", "Si", "Si", "Si", "Si", "Si", "Si", "Si", "Si", "Sc", "Sc", "Sc", "Sc", "Sc", "Sc", "Sc", "Sc", "Si", "Si", "Si", "Si", "Si", "Si", "Si", "Si", "Sc", "Sc", "Sc", "Sc", "Sc", "Sc", "Sc", "Sc", "Si", "Si", "Si", "Si", "Si", "Si", "Si", "Si"], "cartesian_positions_angstrom": [[6.317, 4.345, -16.654], [2.019, 4.339, -16.656], [4.168, 10.304, -16.617], [0.014, 10.301, -16.6], [4.169, 7.13, -16.556], [6.252, 1.132, -16.588], [2.085, 1.136, -16.585], [0.014, 7.093, -16.491], [4.169, 2.589, -15.436], [6.25, 8.595, -15.37], [2.088, 8.592, -15.37], [0.013, 2.626, -15.386], [4.167, 4.954, -15.012], [2.092, 10.889, -14.731], [6.246, 10.887, -14.728], [8.32, 4.891, -14.675], [2.156, 6.371, -13.804], [6.179, 6.372, -13.809], [4.169, 0.551, -13.713], [0.015, 0.537, -13.707], [6.196, 3.172, -13.66], [2.138, 3.171, -13.664], [4.17, 9.204, -13.49], [0.016, 9.16, -13.447], [4.167, 4.73, -12.625], [6.265, 8.148, -11.76], [2.086, 8.159, -11.761], [0.024, 6.144, -11.798], [6.261, 1.224, -11.717], [2.069, 1.224, -11.716], [4.159, 11.293, -11.34], [0.007, 11.29, -11.342], [4.172, 6.742, -10.935], [8.315, 4.681, -9.575], [6.265, 2.96, -9.644], [4.161, 4.548, -9.342], [2.057, 2.961, -9.644], [6.261, 8.923, -9.204], [4.159, 10.469, -9.077], [0.006, 10.488, -9.075], [2.058, 8.921, -9.204], [0.003, 5.82, -7.346], [4.157, 5.813, -7.264], [4.158, 11.983, -7.173], [6.247, 1.488, -7.367], [8.312, 11.979, -7.152], [2.069, 1.487, -7.367], [6.232, 7.195, -7.254], [2.083, 7.194, -7.252], [0.0, 10.478, -5.193], [6.231, 8.88, -5.193], [0.0, 4.557, -5.193], [6.231, 2.96, -5.193], [4.154, 10.478, -5.193], [2.077, 8.88, -5.193], [4.154, 4.557, -5.193], [2.077, 2.96, -5.193], [0.0, 0.0, -3.116], [6.231, 7.283, -3.116], [0.0, 5.92, -3.116], [6.231, 1.363, -3.116], [4.154, 0.0, -3.116], [2.077, 7.283, -3.116], [4.154, 5.92, -3.116], [2.077, 1.363, -3.116], [0.0, 10.478, -1.038], [6.231, 8.88, -1.038], [0.0, 4.557, -1.038], [6.231, 2.96, -1.038], [4.154, 10.478, -1.038], [2.077, 8.88, -1.038], [4.154, 4.557, -1.038], [2.077, 2.96, -1.038], [0.0, 0.0, 1.038], [6.231, 7.283, 1.038], [0.0, 5.92, 1.038], [6.231, 1.363, 1.038], [4.154, 0.0, 1.038], [2.077, 7.283, 1.038], [4.154, 5.92, 1.038], [2.077, 1.363, 1.038], [0.0, 10.478, 3.116], [6.231, 8.88, 3.116], [0.0, 4.557, 3.116], [6.231, 2.96, 3.116], [4.154, 10.478, 3.116], [2.077, 8.88, 3.116], [4.154, 4.557, 3.116], [2.077, 2.96, 3.116], [0.0, 0.0, 5.193], [6.231, 7.283, 5.193], [0.0, 5.92, 5.193], [6.231, 1.363, 5.193], [4.154, 0.0, 5.193], [2.077, 7.283, 5.193], [4.154, 5.92, 5.193], [2.077, 1.363, 5.193], [4.346, 10.983, 7.413], [0.053, 4.575, 7.339], [4.351, 4.392, 7.351], [2.18, 2.933, 7.344], [6.314, 2.593, 7.537], [8.07, 10.366, 7.112], [2.805, 7.634, 7.518], [5.878, 8.654, 7.452], [6.682, 11.868, 8.392], [2.02, 10.024, 8.324], [1.038, 6.59, 8.731], [8.364, 4.135, 10.01], [5.026, 8.251, 10.086], [8.364, 12.954, 11.051], [2.07, 2.266, 10.115], [7.958, 7.908, 10.256], [4.508, 4.777, 10.014], [6.174, 2.485, 10.57], [4.193, 0.454, 9.846], [2.342, 10.56, 10.875], [6.25, 10.742, 10.704], [2.153, 5.834, 10.829], [6.533, 6.15, 11.134], [8.407, 9.882, 12.315], [2.249, 3.811, 12.568], [6.331, 4.012, 12.729], [4.336, 9.886, 12.538], [2.238, 0.708, 12.739], [4.119, 6.674, 12.589], [6.279, 0.784, 12.782], [0.338, 6.637, 12.716], [4.238, 2.211, 13.767], [6.377, 8.08, 13.635], [2.238, 8.153, 13.785], [8.448, 2.196, 13.71], [4.25, 4.539, 14.369], [6.391, 10.391, 14.377], [8.481, 4.487, 14.38], [2.197, 10.432, 14.401], [6.37, 5.984, 15.522], [4.297, 11.898, 15.53], [8.435, 11.902, 15.549], [2.211, 5.997, 15.551], [8.425, 8.685, 15.542], [6.362, 2.785, 15.608], [4.325, 8.679, 15.569], [2.196, 2.769, 15.619], [8.448, 4.237, 16.79], [4.273, 4.245, 16.792], [2.215, 10.157, 16.791], [6.369, 10.162, 16.792], [8.44, 6.571, 17.316], [4.291, 6.578, 17.325], [2.211, 12.479, 17.348], [6.369, 12.496, 17.34], [8.444, 2.109, 18.506], [4.288, 2.122, 18.502], [2.208, 8.027, 18.498], [6.37, 8.029, 18.489], [8.441, 10.771, 18.582], [4.292, 10.792, 18.591], [2.21, 4.845, 18.569], [6.366, 4.846, 18.56], [8.441, 6.298, 19.718], [4.291, 6.318, 19.728], [2.207, 12.249, 19.754], [6.373, 12.255, 19.752], [8.442, 8.615, 20.251], [4.291, 8.648, 20.274], [2.206, 2.734, 20.301], [6.371, 2.738, 20.302]]}}], "notes_on_the_results": {"notes": ["in cell 1 the two interfaces together are rich in the semiconductor's anions, as the search could choose among a face's endings and add atoms; a real contact with fewer to draw on could have another barrier", "at electron barriers under 0.17 eV the Fermi level is inside r²SCAN's own conduction band, whose electrons may hold the barrier up", "in all of its cells the two crystals have mixed, so the interface isn't abrupt: the barrier there is that of the mixed layer found, and not of the contact's own crystal and face, and the interface energy includes the heat of that reaction, as far as this thin cell and short search let it go", "the search could add or remove atoms at the chemical potentials given, as if from a reservoir, and the interface energy includes what that gained; had the two crystals been their only source, with pure elements left over or the alloy's proportions shifted, the same cells would give 1.18 J/m², or less if those elements reacted in turn", "the calculated gap is 0.2 to 0.4 eV narrower than the measured one"]}, "run_times": ["structure search with the learned potential PET-MAD, 2 runs (135 to 168 atoms): 405 to 871 s each on 16 vCPUs (AMD EPYC, Intel Xeon).", "r²SCAN relaxation in our DFT code, 2 runs (135 to 168 atoms): 264 to 265 s each on 16 vCPUs (Intel Xeon).", "r²SCAN single point in our DFT code (135 atoms): 2,534 s on 16 vCPUs (Intel Xeon).", "r²SCAN single point in our DFT code (168 atoms): 187 s on 60 vCPUs (AMD EPYC)."]}